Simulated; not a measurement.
{"formula": "Ag3TiF7", "space_group": "R3m", "property": "Raman spectrum", "method": {"name": "harmonic modes at Γ, from force constants, Born charges and Raman tensors by perturbation theory in r²SCAN, with Placzek's formula for a powder's areas at 532 nm and 300 K, off resonance", "program": "The DFT code, with our own scripts for the modes, their symmetries and their areas", "known_error": "In our tests on 40 insulators, half of 110 measured Raman lines were met within 1.4%, and nine in ten within 7%; the line of largest area was the one that is measured strongest in 8 of 10 crystals (whose spectra we took from memory), and no efficiency was set against a measured one."}, "notes": ["Strongest means of largest area. Widths aren't calculated, and a narrow line may stand taller.", "Only a few kinds of bond are examined in naming a mode's motion, so it may also stretch others.", "Stability away from Γ wasn't calculated.", "The remaining notes are on the crystal's structure and ground state.", "r²SCAN puts Cu's and Ag's filled d levels too high, so such a compound's gap is typically 1 to 2 eV too narrow, and can close."], "caution": "Some of these results are doubtful; see the notes after them.", "structure": {"cell": {"a": 7.198, "c": 9.718}, "sites": [["Ag", "9b", 0.1387, 0.8613, 0], ["Ti", "3a", 0, 0, 0.6222], ["F", "3a", 0, 0, 0.4251], ["F", "9b", 0.1188, 0.8812, 0.7574], ["F", "9b", 0.1834, 0.8166, 0.2424]], "relaxed_in": "r²SCAN", "starting_structure": "a calculated one from the Alexandria database"}, "values": {"lines_allowed_by_symmetry": 17, "strongest_line_cm-1": 548, "strongest_line_percent_of_area": 47, "strongest_line_efficiency_1e-9_per_cm_per_sr": 370, "total_efficiency_1e-9_per_cm_per_sr": 770, "lines": [{"frequency_cm-1": 67, "symmetry": "E", "area_percent_of_strongest": 4, "kinetic_energy_and_motion": "Ag 62%, F 33%"}, {"frequency_cm-1": 87, "symmetry": "E", "area_percent_of_strongest": 9, "kinetic_energy_and_motion": "F 69%, Ag 30%"}, {"frequency_cm-1": 93, "symmetry": "A1", "area_percent_of_strongest": 3, "kinetic_energy_and_motion": "Ag 98%"}, {"frequency_cm-1": 97, "symmetry": "E", "area_percent_of_strongest": 14, "kinetic_energy_and_motion": "Ag 80%, F 17%"}, {"frequency_cm-1": 120, "symmetry": "E", "area_percent_of_strongest": 7, "kinetic_energy_and_motion": "F 86%"}, {"frequency_cm-1": 143, "symmetry": "E", "area_percent_of_strongest": 5, "kinetic_energy_and_motion": "F 49%, Ag 46%"}, {"frequency_cm-1": 166, "symmetry": "A1", "area_percent_of_strongest": 1, "kinetic_energy_and_motion": "F 46%, Ag 37%, Ti 17%; shifts TiF₇ groups"}, {"frequency_cm-1": 245, "symmetry": "E", "area_percent_of_strongest": 10, "kinetic_energy_and_motion": "F 98%; bends TiF₇ groups"}, {"frequency_cm-1": 251, "symmetry": "A1", "area_percent_of_strongest": 5, "kinetic_energy_and_motion": "F 99%"}, {"frequency_cm-1": 311, "symmetry": "A1", "area_percent_of_strongest": 9, "kinetic_energy_and_motion": "F 100%; bends TiF₇ groups"}, {"frequency_cm-1": 334, "symmetry": "E", "area_percent_of_strongest": 5, "kinetic_energy_and_motion": "F 66%, Ti 32%; bends TiF₇ groups"}, {"frequency_cm-1": 361, "symmetry": "A1", "area_percent_of_strongest": 2, "kinetic_energy_and_motion": "F 70%, Ti 29%; bends TiF₇ groups"}, {"frequency_cm-1": 369, "symmetry": "E", "area_percent_of_strongest": 5, "kinetic_energy_and_motion": "F 98%; bends TiF₇ groups"}, {"frequency_cm-1": 407, "symmetry": "E", "area_percent_of_strongest": 21, "kinetic_energy_and_motion": "F 100%; bends TiF₇ groups"}, {"frequency_cm-1": 483, "symmetry": "A1", "area_percent_of_strongest": 4, "kinetic_energy_and_motion": "F 59%, Ti 40%; stretches Ti–F antisymmetrically"}, {"frequency_cm-1": 485, "symmetry": "E", "area_percent_of_strongest": 8, "kinetic_energy_and_motion": "F 57%, Ti 43%; stretches Ti–F antisymmetrically"}, {"frequency_cm-1": 548, "symmetry": "A1", "area_percent_of_strongest": 100, "kinetic_energy_and_motion": "F 99%; stretches Ti–F symmetrically"}], "optical_modes_by_where_symmetry_allows_them": {"Raman and infrared": "7A1 + 10E", "neither Raman nor infrared": "3A2"}, "mean_electronic_permittivity": 3.45}, "ground_state": {"method": "r²SCAN", "program": "dft", "energy_above_hull_meV_per_atom": 31, "magnetic_order": "none"}, "notes_on_the_results": {"notes": ["In the vibration at 548 cm⁻¹, with the largest move of an atom taken as 0.1 Å, the first-order changes of length include +0.05 to +0.11 Å for Ti–F (1.92 to 1.98 Å long, and changing most at 1.92).", "For the three strongest lines, the sites with at least 15% of the kinetic energy are: F3 (47%), F2 (27%) and F1 (25%) in the A1 line at 548 cm⁻¹; F3 (52%), F2 (25%) and F1 (22%) in the E line at 407 cm⁻¹; Ag (80%) in the E line at 97 cm⁻¹. An element's sites are numbered in the structure's order.", "With a least direct gap of only 2.06 eV in r²SCAN, the Raman strengths are rough, and in our test a gap of 1.2 eV gave ZnO the wrong strongest line. They grow fast as a gap narrows, so any error in the gap shows in them, and a laser of 2.33 eV that is near the real gap, or above it, gives other strengths, by resonance.", "Polar modes are given at their transverse frequencies, with only the Raman area that is scattered within about 15 cm⁻¹ of those. Their longitudinal and oblique waves scatter at other frequencies, up to 580 cm⁻¹, and are left out of the lines, the total and the shares."]}, "run_times": {"this_property": ["r²SCAN DFPT Γ-point phonons, permittivity and Born charges with their ground state (11 atoms, 108 k-points, further k-points of its own for the field's response): 40 s on 16 vCPUs (Intel Xeon).", "r²SCAN DFPT Raman tensors and χ⁽²⁾ with their ground state (11 atoms, 5×5×5 k-mesh, further k-points of its own for the field's response): 59 s on 16 vCPUs (Intel Xeon).", "Together these used 26 vCPU-minutes."]}}